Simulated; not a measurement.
{"formula": "HfTiNbRh", "space_group": "P4mm", "property": "optical response and colour of a metal", "method": {"name": "r²SCAN", "program": "dft", "known_error": "In our tests on 21 metals, its reflectance near 633 nm missed the measured one by 4 percentage points in the median, but by 19 to 28 in copper, TiN and AuAl₂, and in an earlier test by 38 in VN."}, "notes": ["The spectrum is that of independent particles, without local fields or spin–orbit coupling. The free electrons' damping isn't calculated, but taken as 0.1 eV. The transitions between bands are smeared by 0.1 eV, and their lifetimes, which would smooth peaks and dips, are left out.", "A reflectance is a flat surface's at normal incidence, and the colour is that of its mirror reflection in daylight. They and ε are means over polarisations. The film is free-standing and has that mean ε, and the sunlight is AM1.5G. The sphere is far smaller than the wavelength, and a value for a range is a mean over photon energy. The dip is the lowest clear local minimum from 390 to 750 nm, and its place is only rough.", "The lowest plasmon is taken as the first energy at which ε₁ rises through zero with an ε₂ under 2, or under 5 if that zero is sharp. The strongest peak of energy loss can lie far higher. Over 8 eV ε₁ often grazes zero, so the plasmon can be many eV wide, and another zero could have counted. Its energy hasn't been tested against measurement."], "structure": {"cell": {"a": 3.195, "c": 6.752}, "sites": [["Hf", "1a", 0, 0, 0], ["Ti", "1a", 0, 0, 0.4722], ["Nb", "1b", 0.5, 0.5, 0.723], ["Rh", "1b", 0.5, 0.5, 0.2448]], "relaxed_in": "r²SCAN", "starting_structure": "a calculated one from the Alexandria database"}, "values": {"unscreened_plasma_energy_of_free_electrons_eV": 4.78, "least_unscreened_plasma_energy_over_polarisations_eV": 3.28, "polarisation_of_plasmon_and_onset": "across c", "lowest_plasmon_eV": 12.98, "interband_onset_eV": null, "reflectance_percent": {"450 nm": 49, "550 nm": 56, "633 nm": 63, "650 nm": 63}, "permittivity_at_633_nm": {"ε1": -7.1, "ε2": 20}, "dip_in_reflectance": {"wavelength_nm": 420, "reflectance_percent": 48}, "interband_ε2": {"0.5 eV": 88, "0.75 eV": 63, "1 eV": 59, "1.25 eV": 41, "1.5 eV": 27, "2 eV": 19, "3 eV": 17, "5 eV": 10}, "plasmonic_quality_−ε1/ε2_at_633_nm": 0.35, "colour_CIELAB": {"L*": 80, "a*": 3, "b*": 8, "C*": 8}, "sunlight_absorbed_by_an_opaque_piece_percent": 36, "daylight_through_a_10_nm_film_percent": 26, "width_of_hyperbolic_range_eV": 0.0, "absorption_of_a_small_sphere_in_water_um2_per_um3": {"400 to 700 nm": 15, "700 to 1350 nm": 3.7}, "mean_interband_ε2_from_800_to_2500_nm": 53}, "ground_state": {"method": "r²SCAN", "program": "dft", "energy_above_hull_meV_per_atom": 65, "magnetic_order": "none"}, "notes_on_the_results": {"notes": ["The free electrons' plasma energy is 4.78 eV (5.4 across c and 3.3 along c). The plasmon is given for light polarised across c, where the crystal conducts best. That polarisation's ε₁ first rises through zero at 2.85 eV, but with an ε₂ of 13 that is too damped to count as a plasmon. The lowest zero that is sharp, or has little loss, is the plasmon at 12.98 eV.", "Up to 8 eV, the mean ε₂ of the transitions between bands has a local peak of 18 at 3.7 eV. For light polarised across c, the ε₂ of the transitions between bands is already over 1 at 0.3 eV, the lowest energy that is looked at, so no onset is given. A clear window, in which it stays under 1 just above the plasmon, is looked for only where the plasmon lies under 5 eV.", "At 633 nm, depending on the polarisation, it reflects 66% across c and 57% along c, a contrast of 8 points by the unrounded values.", "The absorption of a small sphere of it in water has no strong, clear peak between 0.5 and 5 eV, but rises to 51 μm² per μm³ by 5 eV. The sphere's plasmon needs ε₁ near −3.5 and a small ε₂.", "From 2.11 eV to 2.84 eV, ε₁ is negative for one polarisation and positive for another, and that is the widest of several such stretches. But to count as hyperbolic it has to be larger in size than ε₂ in both, and no such range is 0.05 eV wide. Within that stretch it comes nearest at 2.46 eV, where ε is −3.1 + 14i across c and 3.8 + 16i along c."]}, "run_times": {"this_property": ["r²SCAN single point with independent-particle optics (4 atoms, 968 k-points, 484-point k-mesh for the optics, 77 bands, k·p interpolation between the k-points): 55 s on 4 vCPUs (AMD EPYC)."]}}